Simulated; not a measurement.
{"formula": "Pd5Pt2Cu4", "space_group": "C2/m", "property": "orbital make-up of the electronic states", "method": {"name": "r²SCAN, with Löwdin's projections of the states", "program": "our DFT code", "known_error": "In our tests on 61 crystals, our DFT code and VASP agreed within 0.05 eV on a centre and 1 point on a share nine times in ten, but another choice of orbitals often changes a share by 10 to 60% of itself, and typically moves a centre by 0.1 eV, or by 0.3 for an early metal's d and 0.7 for a metal's p."}, "notes": ["Our DFT code projects the states on free atoms' orbitals, made orthogonal by Löwdin's method, and our own script averages over energy, so counts and shares are approximate.", "A shell's centre is the mean energy of the middle 80% of its filled states, over all its element's atoms, and its marks are the means around their 10% and 90% points. Its count includes its share of the bonds, so a formally empty shell has one too.", "Energies are from the Fermi level, and states are counted down to −12 eV. A shell may have gaps between its marks, so its centre is a mean and needn't be a level. Weight in a distant band can pull a mark far out, and the centre too.", "Densities of states are of both spins, and are converged to about 5%, except beside narrow peaks and in dips. Those at the Fermi level are averaged over about 0.1 eV, so beside a steep edge they take in its tail.", "The rest of the states lies in shells that aren't named, such as most elements' outer s, or in no orbital, as between the atoms. Most metals' empty p shells aren't projected on, so their neighbours' counts and shares take in part of that weight.", "These states are calculated without spin–orbit coupling, which would split Pt 5d."], "structure": {"cell": {"a": 8.55, "b": 3.85, "c": 9.556, "beta": 104.3}, "sites": [["Pd", "2a", 0, 0, 0], ["Pd", "4i", 0.2751, 0, 0.9061], ["Pd", "4i", 0.3604, 0, 0.5509], ["Pt", "4i", 0.0835, 0, 0.6425], ["Cu", "4i", 0.1879, 0, 0.2707], ["Cu", "4i", 0.4533, 0, 0.1804]], "relaxed_in": "r²SCAN", "starting_structure": "a calculated one from the Alexandria database"}, "values": {"filled_shells": {"Pd 4d": {"electrons_per_atom": 9.4, "centre_eV": -2.66, "lower_mark_eV": -4.9, "upper_mark_eV": -0.5}, "Pt 5d": {"electrons_per_atom": 9.1, "centre_eV": -2.94, "lower_mark_eV": -5.2, "upper_mark_eV": -0.4}, "Cu 3d": {"electrons_per_atom": 9.8, "centre_eV": -2.15, "lower_mark_eV": -3.9, "upper_mark_eV": -0.8}}, "states_at_the_fermi_level_per_eV_per_atom": 0.93, "mean_states_per_eV_per_atom_in_ranges_from_the_fermi_level": {"−1.5 to 0 eV": 1.8, "−0.3 to 0 eV": 1.5, "0 to 0.3 eV": 0.61, "0 to 1.5 eV": 0.34}, "shares_at_the_fermi_level_percent": {"Pd 4d": 52, "Pt 5d": 25, "Cu 3d": 14, "the rest": 9}, "states_at_the_fermi_level_per_eV_per_atom_of_its_element": {"Pd 4d": 1.06, "Pt 5d": 1.3, "Cu 3d": 0.35}}, "ground_state": {"method": "r²SCAN", "program": "our DFT code", "energy_above_hull_meV_per_atom": 30, "magnetic_order": "none"}, "notes_on_the_results": {"notes": ["Within 1.5 eV of the Fermi level the density of states, per eV and atom and averaged over about 0.1 eV, is highest (2.27) at the lower end of that range. Within 1.5 eV of the Fermi level it is lowest (0.26) at +0.65 eV."]}, "run_times": {"this_property": ["Our DFT code, r²SCAN single point with density of states (11 atoms, 400 k-points, 2,527-point k-mesh for the density of states): 66 s on 16 vCPUs (AMD EPYC)."]}}